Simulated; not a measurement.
{"formula": "Tb2FeGa8", "space_group": "P4/mmm", "property": "Bader charges", "method": {"name": "r²SCAN, with Bader's analysis of the density", "program": "our DFT code", "known_error": "In our tests on ten compounds of lanthanides with 4f in the core, our DFT code's charge on the lanthanide was 0.03 to 0.08 e higher than VASP's, and no other element's differed by more."}, "notes": ["Sites are numbered by element in the order of the structure's list, and are given only where an element's atoms differ by 0.05 e or more.", "A Bader charge is not an oxidation state: in a salt it's usually smaller, and in an alloy it also counts how the atoms share the space.", "Our own script averages the atoms' charges, and gives any maximum of the density on a bond between two like atoms of a non-metal or metalloid to those atoms.", "Electrons between the atoms, as in an electride, count as an atom's unless the density has a maximum there.", "The remaining notes are on the crystal's structure and ground state.", "Tb is calculated as trivalent, with its 4f electrons held in the core, so their moment and levels are left out. Its PAW file is pslibrary's, regenerated with an added f projector that was set by agreement with VASP.", "r²SCAN puts the magnetic metals Cr, Fe and Co too low in energy beside many of their compounds, so one that has been made can seem unstable, most of all where that element is among its competing phases.", "r²SCAN can give a metal moments that are too large, or that the real one lacks, and can choose the wrong order."], "values": {"mean_charges_e": {"Tb": 1.33, "Fe": -0.22, "Ga": -0.3}, "charges_of_unlike_sites_e": {"Ga1": -0.43, "Ga2": -0.47, "Ga3": -0.16}, "mean_basin_volumes_Å3": {"Tb": 16.5, "Fe": 13.6, "Ga": 18.9}}, "structure": {"cell": {"a": 4.221, "c": 11.127}, "sites": [["Tb", "2g", 0, 0, 0.3075], ["Fe", "1a", 0, 0, 0], ["Ga", "2e", 0, 0.5, 0.5], ["Ga", "2h", 0.5, 0.5, 0.3059], ["Ga", "4i", 0, 0.5, 0.1169]], "relaxed_in": "r²SCAN", "starting_structure": "a calculated one from the Materials Project"}, "ground_state": {"method": "r²SCAN", "program": "our DFT code", "energy_above_hull_meV_per_atom": 20, "magnetic_order_without_4f_moments": "antiferromagnetic"}, "run_times": {"this_property": ["Our DFT code, r²SCAN single point with Bader charges (22 atoms, 243 k-points, spin-polarised): 74 s on 16 vCPUs (AMD EPYC)."]}}